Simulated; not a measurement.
{"series": "Capture at the levels of Ru_Si in 4H-SiC", "what_changes": "the charge", "about": "These values are gathered from the members' own records, and the series may have further members that aren't given here. A pair of members is compared in the methods that have both. The methods disagree on it if two put it in opposite orders, each by more than any stated margin, and it's otherwise too close to tell if one is within that margin. Signs are counted likewise. A percentage is null where the mean size is within the margin. Agreement between methods doesn't show that they're right.", "quantities": [{"quantity": "the level above the valence band, in eV", "methods_and_checks": ["DFT, in supercells of 120 to 224 sites, with the screened hybrid HSE06, r²SCAN with 1/ε∞ of exact exchange (DD-r²SCAN), the middle-range hybrid HISS and plain r²SCAN. Each has its own band edges and its own curves, along the line between the two charges' minima. A small v is a vacancy. HSE06's levels passed their lab check, missing 55 measured ones, mostly in Si, Ge and GaN, by 0.13 eV on average (10% of the gap), while HISS's and r²SCAN's failed it. HSE06's differences within a host missed by 0.14 eV, nearly their own mean size, its only three in oxides were about 0.4 eV too shallow, and no gate oxide or silicon nitride was checked."], "members": [{"member": "(+1/0)", "note": "It lies on the hexagonal site of Si.", "HSE06": 0.71, "DD-r²SCAN": 0.88, "HISS": 0.89, "r²SCAN": 0.46}, {"member": "(0/-1)", "note": "It lies on the hexagonal site of Si.", "HSE06": 2.71, "DD-r²SCAN": 2.85, "HISS": 2.99, "r²SCAN": 2.35}], "agreement": {"margin": 0.03, "all methods": {"on_each_member's_sign": {"agree": 2, "disagree": 0}, "on_each_pair's_order": {"agree": 1, "disagree": 0}}, "DD-r²SCAN against HSE06": {"on_each_member's_sign": {"agree": 2, "disagree": 0}, "on_each_pair's_order": {"agree": 1, "disagree": 0}, "mean_difference": 0.155, "mean_absolute_difference_as_percent_of_the_mean_size": 9.1, "mean_absolute_difference_in_changes_between_members_as_percent_of_their_mean_size": 1.5}, "HISS against HSE06": {"on_each_member's_sign": {"agree": 2, "disagree": 0}, "on_each_pair's_order": {"agree": 1, "disagree": 0}, "mean_difference": 0.23, "mean_absolute_difference_as_percent_of_the_mean_size": 13.5, "mean_absolute_difference_in_changes_between_members_as_percent_of_their_mean_size": 5.0}, "r²SCAN against HSE06": {"on_each_member's_sign": {"agree": 2, "disagree": 0}, "on_each_pair's_order": {"agree": 1, "disagree": 0}, "mean_difference": -0.305, "mean_absolute_difference_as_percent_of_the_mean_size": 17.8, "mean_absolute_difference_in_changes_between_members_as_percent_of_their_mean_size": 5.5}}}, {"quantity": "the mean of the two charges' relaxation energies, in eV", "methods_and_checks": ["DFT, in supercells of 120 to 224 sites, with the screened hybrid HSE06, r²SCAN with 1/ε∞ of exact exchange (DD-r²SCAN), the middle-range hybrid HISS and plain r²SCAN. Each has its own band edges and its own curves, along the line between the two charges' minima. A small v is a vacancy. These missed their lab check: 20 in HSE06, mostly in GaN, were too large by 0.17 eV on average (53% of their mean), as an offset and not a factor, though changes within a host were good to 28%."], "members": [{"member": "(+1/0)", "note": "It lies on the hexagonal site of Si.", "HSE06": 0.24, "DD-r²SCAN": 0.24, "HISS": 0.26, "r²SCAN": 0.22}, {"member": "(0/-1)", "note": "It lies on the hexagonal site of Si.", "HSE06": 0.29, "DD-r²SCAN": 0.3, "HISS": 0.34, "r²SCAN": 0.25}], "agreement": {"margin": 0.03, "all methods": {"on_each_member's_sign": {"agree": 2, "disagree": 0}, "on_each_pair's_order": {"agree": 0, "disagree": 0, "too_close_to_tell": 1}}, "DD-r²SCAN against HSE06": {"on_each_member's_sign": {"agree": 2, "disagree": 0}, "on_each_pair's_order": {"agree": 1, "disagree": 0}, "mean_difference": 0.005, "mean_absolute_difference_as_percent_of_the_mean_size": 1.9, "mean_absolute_difference_in_changes_between_members_as_percent_of_their_mean_size": 20.0}, "HISS against HSE06": {"on_each_member's_sign": {"agree": 2, "disagree": 0}, "on_each_pair's_order": {"agree": 1, "disagree": 0}, "mean_difference": 0.035, "mean_absolute_difference_as_percent_of_the_mean_size": 13.2, "mean_absolute_difference_in_changes_between_members_as_percent_of_their_mean_size": 60.0}, "r²SCAN against HSE06": {"on_each_member's_sign": {"agree": 2, "disagree": 0}, "on_each_pair's_order": {"agree": 0, "disagree": 0, "too_close_to_tell": 1}, "mean_difference": -0.03, "mean_absolute_difference_as_percent_of_the_mean_size": 11.3, "mean_absolute_difference_in_changes_between_members_as_percent_of_their_mean_size": 40.0}}}]}